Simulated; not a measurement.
{"formula": "Sr4MgFe3O12", "space_group": "Im-3m", "property": "surface energy and work function", "of": {"face": "(2 1 1)", "terminations": ["O (out of 4 O), with half a plane of Sr2Fe2 at 0.73 Å, O at 0.83 Å, half a plane of O at 1.49 Å and Sr2MgFeO2 at 2.30 Å beneath it as cut", "half a plane of O, with half a plane of Sr2Fe2 at 0.76 Å, O at 0.86 Å, 3 O (out of 4 O) at 1.52 Å and Sr2MgFeO2 at 2.32 Å beneath it as cut"]}, "method": {"name": "r²SCAN on a slab", "program": "dft", "known_error": "In our r²SCAN tests on four faces of Fe and Ni, work functions were 0.25 to 1.0 eV too low, and Fe's mean surface energy matched measurement; other magnets' are untested."}, "notes": ["The slab was started in the crystal's magnetic order, and no other was tried at the face.", "The surface stress is rough: in our test on one face of a metal, it went from 0.8 to 1.9 N/m with the mesh and the thickness.", "The moments are sizes, for each element's outermost atoms, however deep those lie. Each is within a sphere whose radius is about 0.4 of its atom's shortest bond, so a change in that bond at the face changes the value by that alone.", "The cut isn't flat, but goes round some atoms.", "The cut breaks 30.6 Sr–O (2.71 Å), 5.6 Fe–O (1.92 Å) and 5.6 Mg–O (2.04 Å) bonds per nm², for the two new faces together.", "The slab's two sides differ, so its energy and stress are their means, and any pair of numbers is in the order of the terminations.", "The slab's atoms weren't shaken in DFT, so any distortion that orders the orbitals at the face may have been missed. In our tests with a U on six faces whose ions have a choice of orbitals, shaking lowered two surface energies, by 12 and 23%.", "The slab is bare and stoichiometric. A learned potential (PET-OMat) chose its cut and starting positions, from which r²SCAN relaxed it, with its middle held. A reconstruction may have been missed, and no other thickness was tried.", "The remaining notes are on the crystal's structure and ground state.", "Without a U, r²SCAN can turn an insulating oxide or halide with moments into a metal.", "r²SCAN can give a metal moments that are too large, or that the real one lacks, and can choose the wrong order."], "caution": "Some of these results are doubtful; see the notes after them.", "structure": {"cell": {"a": 7.665}, "sites": [["Sr", "8c", 0.25, 0.25, 0.25], ["Mg", "2a", 0, 0, 0], ["Fe", "6b", 0, 0.5, 0.5], ["O", "12d", 0.25, 0, 0.5], ["O", "12e", 0.2659, 0, 0]], "relaxed_in": "r²SCAN", "starting_structure": "a calculated one from the Alexandria database", "slab": {"atoms": 80, "thickness_A": 12.5, "surface_cell": {"a": 6.64, "b": 10.84, "gamma": 90.0}}}, "values": {"mean_surface_energy_J_per_m2": 1.28, "work_function_eV": [5.07, 6.05], "mean_tensile_surface_stress_averaged_over_directions_N_per_m": 0.4, "outer_atoms_move_out_from_slab_middle_A": [{"O": 0.14}, {"O": {"least": -0.27, "greatest": -0.01}}], "moment_within_spheres_of_topmost_atoms_μB": [{"Fe": 2.69}, {"Fe": 2.29}], "their_moment_within_spheres_in_the_crystal_μB": [{"Fe": 2.64}, {"Fe": 2.64}]}, "ground_state": {"method": "r²SCAN", "program": "dft", "energy_above_hull_meV_per_atom": 0, "magnetic_order": "ferromagnetic"}, "notes_on_the_results": {"notes": ["Relaxing moves O atoms by up to 2.0 Å, so the values are of a face that has rearranged, and may no longer end as it was cut.", "In r²SCAN+U (U = 2.5 eV on Fe) the crystal is a metal. Here it's relaxed and cut without the U, which our slabs keep only for closed shells, or for magnets with a clear gap. The slab's d or f electrons may still have settled in other orbitals than the crystal's, which isn't checked directly.", "Another cut of this face gives 1.15 J/m², as the mean of its two sides."]}, "run_times": {"this_property": ["The learned potential PET-OMat, first guess at the structure, which DFT may not use (20 atoms): 12 s on 4 vCPUs (AMD EPYC).", "The learned potential PET-OMat, screening and relaxations of candidate slabs, 4 runs: from 1.8 min (at most 96 atoms, 1 face) to 5.0 min (at most 164 atoms, 5 faces) on 16 vCPUs, summing to 11 min.", "r²SCAN relaxation in a fixed cell, 5 runs (spin-polarised, cell with vacuum): from 89 s (40 atoms, 36 k-points, 7 steps) to 43 min (80 atoms, 24 k-points, 12 steps) on 16 vCPUs, summing to 68 min.", "r²SCAN single point, 8 runs (spin-polarised): from 46 s (20 atoms, 972 k-points) to 12 min (80 atoms, 45 k-points, cell with vacuum) on 16 vCPUs (AMD EPYC), summing to 32 min.", "Together these used 30 vCPU-hours.", "These runs were for 5 cuts of its faces together."]}}